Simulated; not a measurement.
{"formula": "Mn4Pd7Pt", "space_group": "P-1", "property": "relaxed structure and formation energy", "method": {"name": "r²SCAN", "program": "dft", "known_error": "On magnetic metals in our tests, it missed measured formation enthalpies by 0.08 eV per atom and volumes by 2% on average. Its competing phases and elements may have used any of our builds. Put on one zero, their energies agreed within 0.13 meV per atom in nine of ten, but about one magnetic run in fifty ended in another state."}, "notes": ["A learned potential took the relaxation's first steps, and DFT finished it. No distortion of lower symmetry was looked for, except any that an order of spins or orbitals brings, so the crystal may be unstable against one.", "The values with spin–orbit coupling rest on a further run, with no atom moved and the spins started along c. All the others leave it out.", "The hull is built from a list of measured and predicted phases of these elements, in the same method. Most of those were relaxed by a learned potential and then loosely by DFT, which in a few left the potential's cell as it was.", "In our tests the cohesive energies of 22 transition metals missed by 0.4 eV per atom on average, and a compound carries its elements' errors in proportion.", "The states at the Fermi level are averaged over about 0.1 eV.", "A label such as Mn1 counts that element's sites, in the structure's order.", "The formation energy is relative to antiferromagnetic δ-Mn (lower in r²SCAN than its usual form), fcc Pd (ferromagnetic in r²SCAN, unlike the real metal; the moments lower that metal by about 10 meV per Pd atom) and fcc Pt.", "Our list of phases has no other structure of this formula, so none was compared.", "r²SCAN can give a metal moments that are too large, or that the real one lacks, and can choose the wrong order.", "r²SCAN's large moments on Mn made several metals' volumes over 5% too large in our tests."], "structure": {"cell": {"a": 5.5, "b": 6.123, "c": 6.194, "alpha": 72.74, "beta": 64.37, "gamma": 77.85}, "sites": [["Mn", "2i", 0.0901, 0.3231, 0.183], ["Mn", "2i", 0.3395, 0.3208, 0.657], ["Pd", "1a", 0, 0, 0], ["Pd", "2i", 0.1715, 0.6615, 0.3349], ["Pd", "2i", 0.2506, 0.0019, 0.4994], ["Pd", "2i", 0.3956, 0.6539, 0.8369], ["Pt", "1d", 0.5, 0, 0]], "relaxed_in": "r²SCAN", "before_relaxation": {"source": "a calculated one from the Alexandria database", "space_group": "P-1", "cell": {"a": 5.521, "b": 6.183, "c": 6.23, "alpha": 72.92, "beta": 64.5, "gamma": 78.12}, "sites": [["Mn", "2i", 0.0949, 0.3197, 0.1839], ["Mn", "2i", 0.3369, 0.3162, 0.6603], ["Pd", "1a", 0, 0, 0], ["Pd", "2i", 0.1715, 0.6612, 0.3354], ["Pd", "2i", 0.2513, 0.0014, 0.4989], ["Pd", "2i", 0.3915, 0.6513, 0.8347], ["Pt", "1d", 0.5, 0, 0]]}}, "values": {"formation_energy_eV_per_atom": -0.422, "energy_above_hull_meV_per_atom": 53, "cohesive_energy_eV_per_atom": 4.36, "band_gap_eV": 0.0, "states_at_fermi_level_per_eV_per_atom": 0.41, "unenhanced_sommerfeld_coefficient_mJ_per_K2_per_mol_of_atoms": 0.97, "density_g_per_cm3": 10.77, "volume_Å3_per_atom": 14.9, "magnetic_order": "antiferromagnetic", "kind_of_order_is_decided_in_this_method": true, "net_moment_μB_per_formula_unit": 0.0, "formation_energy_with_spin_orbit_eV_per_atom": -0.416, "band_gap_with_spin_orbit_eV": 0.0, "states_at_fermi_level_with_spin_orbit_per_eV_per_atom": 0.42, "dimensions_of_bonding": 3, "is_polar": false, "nearest_neighbours_Å": {"Mn–Pd": 2.64, "Mn–Pt": 2.74}, "neighbours": {"Mn1 and Mn2": "8 Pd at 2.64 to 2.81 Å, 1 Pt at 2.74 to 2.75 Å and 3 Mn at 2.80 to 2.99 Å [cuboctahedron]", "Pd1": "4 Mn (2 at 2.74 and 2 at 2.77 Å), 2 Pt at 2.75 Å and 6 Pd (2 at 2.77 and 4 at 2.79 Å) [cuboctahedron]", "Pd2 and Pd4": "5 Mn at 2.69 to 2.81 Å, 6 Pd at 2.74 to 2.86 Å and 1 Pt at 2.77 to 2.85 Å [cuboctahedron]", "Pd3": "4 Mn (2 at 2.64, 1 at 2.70 and 1 at 2.72 Å), 7 Pd at 2.74 to 2.86 Å and 1 Pt at 2.79 Å [cuboctahedron]", "Pt": "4 Mn (2 at 2.74 and 2 at 2.75 Å) and 8 Pd at 2.75 to 2.85 Å [cuboctahedron]"}, "lowest_mixture_of_other_formulas": [{"formula": "MnPd2", "space_group": "Pnma", "share_of_atoms": 0.5, "formation_energy_eV_per_atom": -0.454, "structure_is_from": "the Materials Project"}, {"formula": "MnPd3", "space_group": "I4/mmm", "share_of_atoms": 0.333, "formation_energy_eV_per_atom": -0.364, "structure_is_from": "the Materials Project"}, {"formula": "MnPt", "space_group": "P4/mmm", "share_of_atoms": 0.167, "formation_energy_eV_per_atom": -0.76, "structure_is_from": "the Materials Project"}], "energy_above_that_mixture_meV_per_atom": 53}, "run_times": {"relaxation_and_ground_state": ["The learned potential PET-OMat, first guess at the structure, which DFT may not use (12 atoms): 8 s on 4 vCPUs (AMD EPYC).", "r²SCAN single point (12 atoms, 60 k-points, spin-polarised): 63 s on 4 vCPUs (Intel Xeon).", "r²SCAN single point, 41 runs (spin-polarised): from 18 s (24 atoms, 120 k-points, light settings) to 1.7 min (12 atoms, 560 k-points) on 16 vCPUs, summing to 33 min.", "r²SCAN relaxation, 5 runs (12 atoms, spin-polarised): from 45 s (240 k-points, 5 steps) to 2.6 min (560 k-points, 4 steps) on 16 vCPUs, summing to 7.7 min.", "r²SCAN single point with band energies, 2 runs (12 atoms, 560 k-points, bands at 347 k-points, spin-polarised): 4.6 to 5.7 min each on 16 vCPUs (Intel Xeon).", "r²SCAN single point with density of states (12 atoms, 120 k-points, 960-point k-mesh for the density of states, spin-polarised): 91 s on 16 vCPUs (Intel Xeon).", "r²SCAN+SOC single point with density of states (12 atoms, 120 k-points, 960-point k-mesh for the density of states): 12 min on 16 vCPUs (Intel Xeon).", "Together these used 17 vCPU-hours."]}}